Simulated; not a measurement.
{"formula": "Ba2Ca2Rh", "space_group": "C2/m", "property": "Bader charges", "method": {"name": "r²SCAN+rVV10, with Bader's analysis of the density", "program": "our DFT code", "known_error": "In our tests on over 100 crystals, our DFT code's and VASP's mean charges of an element differed by 0.01 e in the median, and by about 0.3 e at most, in perchlorates, where our DFT code's match a calculation with all the electrons."}, "notes": ["Sites are numbered by element in the order of the structure's list, and are given only where an element's atoms differ by 0.05 e or more.", "A Bader charge is not an oxidation state: in a salt it's usually smaller, and in an alloy it also counts how the atoms share the space.", "Our own script averages the atoms' charges, and gives any maximum of the density on a bond between two like atoms of a non-metal or metalloid to those atoms."], "caution": "Some of these results are doubtful; see the notes after them.", "values": {"mean_charges_e": null}, "structure": {"cell": {"a": 27.108, "b": 4.44, "c": 7.032, "beta": 94.01}, "sites": [["Ba", "4i", 0.0531, 0, 0.2787], ["Ba", "4i", 0.3161, 0, 0.5581], ["Ca", "4i", 0.1887, 0, -0.0684], ["Ca", "4i", 0.4206, 0, 0.2221], ["Rh", "4i", 0.1237, 0, 0.6034]], "relaxed_in": "r²SCAN+rVV10", "starting_structure": "a calculated one from the Alexandria database"}, "ground_state": {"method": "r²SCAN+rVV10", "program": "our DFT code", "energy_above_hull_meV_per_atom": 44, "magnetic_order": "ferromagnetic", "kind_of_order_is_decided_in_this_method": false}, "notes_on_the_results": {"notes": ["A run for this analysis departs from the ground state's: a moment differs by 0.22 μB. So one of the two isn't converged, or they are in different states. For that reason its figures, which follow, don't count as the crystal's values.", "Bader charges, in e, as each element's mean: Ba +0.74, Ca +0.48 and Rh −2.44.", "Where an element's atoms differ, their charges by site are: Ba1 +0.72, Ba2 +0.77, Ca1 +0.38 and Ca2 +0.57.", "The atoms' regions have mean volumes, in Å³, of: Ba 41.8, Ca 38.6 and Rh 50.2.", "The remaining notes are on the crystal's structure and ground state.", "The crystal's relaxation moved far from the starting structure.", "The magnetic order is undecided, since no order with opposed spins was tried. DFT often gives a metal weak moments that the real one lacks, so this one's may not be real."]}, "run_times": {"this_property": ["Our DFT code, r²SCAN+rVV10 single point with Bader charges (10 atoms, 288 k-points, spin-polarised): 3.0 min on 16 vCPUs (AMD EPYC)."]}}